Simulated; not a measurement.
{"formula": "Cu2CoGeSe4", "space_group": "Pmn2_1", "property": "magnetic ground state among collinear orders", "method": {"name": "r²SCAN", "program": "dft", "known_error": "On insulators without a U in our tests, it told rightly whether a magnet has a net moment or is an antiferromagnet in 124 of 135, missed measured ordered moments by 0.4 μB on average, and gave an order to 9 of 22 that really have none. Its competing phases and elements may have used any of our builds. Put on one zero, their energies agreed within 0.13 meV per atom in nine of ten, but about one magnetic run in fifty ended in another state."}, "notes": ["The moments are spins alone, and a site's is that within a sphere whose radius is about 0.4 of its atom's shortest bond.", "A label such as Se1 counts that element's sites, in the structure's order."], "caution": "Some of these results are doubtful; see the notes after them.", "structure": {"cell": {"a": 7.801, "b": 6.772, "c": 6.475}, "sites": [["Cu", "4b", 0.2513, 0.173, 0], ["Co", "2a", 0, 0.6598, 0.011], ["Ge", "2a", 0, 0.3339, 0.5075], ["Se", "2a", 0, 0.3284, 0.1345], ["Se", "2a", 0, 0.6646, 0.6366], ["Se", "4b", 0.2495, 0.8396, 0.1311]], "relaxed_in": "r²SCAN", "starting_structure": "a calculated one from the Materials Project"}, "values": {"magnetic_order": "antiferromagnetic", "kind_of_order_is_decided_in_this_method": true, "net_moment_μB_per_formula_unit": 0.0, "site_moments_μB": {"Cu": [0.03, -0.03], "Co": [2.27, -2.27], "Se1": [0.04, -0.04], "Se2": [0.03, -0.03], "Se3": [0.03, -0.03]}, "list_of_orders": [{"order": "spins opposed in half of the Co–Co pairs at 5.51 Å, none at 6.47 Å and none at 6.77 Å", "energy_meV_per_magnetic_atom": -25}, {"order": "spins opposed in half of the Co–Co pairs at 5.51 Å, none at 6.47 Å and all at 6.77 Å", "energy_meV_per_magnetic_atom": -25}, {"order": "the ground state's order (spins opposed in half of the Co–Co pairs at 5.51 Å, all at 6.47 Å and none at 6.77 Å)", "energy_meV_per_magnetic_atom": -23}, {"order": "spins opposed in all of the Co–Co pairs at 5.51 Å, none at 6.47 Å and all at 6.77 Å", "energy_meV_per_magnetic_atom": -17.9}, {"order": "parallel spins", "energy_meV_per_magnetic_atom": 0}]}, "ground_state": {"method": "r²SCAN", "program": "dft", "energy_above_hull_meV_per_atom": 20}, "notes_on_the_results": {"notes": ["By their coarse meshes of k-points, the list's energies can be several meV off.", "Another structure of this formula, one from the Materials Project in space group I-4, lies 17 meV per atom below the crystal.", "Spins are opposed in half of the Co–Co pairs at 5.51 Å and in all at 6.47 Å. The spins form alternating (101) layers, 5.0 Å apart.", "This is the lowest state found from nine collinear starts. The list's distances and energies, per Co, are from rougher runs with fewer k-points, on the structure relaxed from parallel spins. With the full k-points, and relaxed only where that promised a gain, this state lies 22 meV per Co below parallel spins. Relaxing this order promised next to no gain, so its structure is the one to which the parallel start relaxed. The order that is lowest in the list ends 0.9 meV per Co above this one. The list leaves out further states, from −15.9 up.", "Without a U, the gap in r²SCAN of a compound with moments on an open d shell can be several times too narrow."]}}